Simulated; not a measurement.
{"formula": "Ca3MgSi2O8", "space_group": "P2_1/c", "property": "dielectric response", "method": {"name": "r²SCAN perturbation theory, at 0 K", "program": "dft", "known_error": "In our tests against measurements, in r²SCAN, electronic permittivities of main-group and closed-shell compounds were typically 4% too high (65 crystals), and static ones under 20 were 4% off (85, mostly measured at room temperature)."}, "notes": ["The indices and the reflectance, at normal incidence, hold well below the gap and above the vibrations, and the polarisability is by Clausius and Mossotti's relation. A single permittivity is a mean over directions, and the single index and the reflectance follow from the mean electronic permittivity. The principal indices are listed lowest first, and the birefringence is their spread.", "Tensors have x along a and y in the plane of a and b, and a Born tensor is that of the atom at its site's listed position, with a row for each direction of the field. An element's sites are numbered in the structure's order.", "The listed frequencies are harmonic, at Γ and transverse, with each degenerate set given once. Stability away from Γ wasn't calculated.", "The remaining notes are on the crystal's structure and ground state.", "The gap in r²SCAN is typically 20 to 30% too narrow, by our tests."], "structure": {"cell": {"a": 9.345, "b": 5.294, "c": 13.258, "beta": 92.33}, "sites": [["Ca", "4e", 0.0738, 0.2286, 0.4204], ["Ca", "4e", 0.2195, 0.6766, 0.2577], ["Ca", "4e", 0.424, 0.2391, 0.0979], ["Mg", "4e", 0.2539, 0.7416, 0.5048], ["Si", "4e", 0.0938, 0.2263, 0.1418], ["Si", "4e", 0.3973, 0.2281, 0.3679], ["O", "4e", 0.0588, 0.7025, 0.4235], ["O", "4e", 0.067, 0.1902, 0.7559], ["O", "4e", 0.1747, 0.0415, 0.5842], ["O", "4e", 0.1866, 0.5286, 0.6278], ["O", "4e", 0.3022, 0.086, 0.938], ["O", "4e", 0.3232, 0.5519, 0.8747], ["O", "4e", 0.402, 0.1373, 0.7592], ["O", "4e", 0.447, 0.7121, 0.0725]], "relaxed_in": "r²SCAN", "starting_structure": "a measured one from the Crystallography Open Database"}, "values": {"static_permittivity": 15.9, "electronic_permittivity": 3.04, "ionic_permittivity": 12.8, "refractive_index": 1.74, "principal_refractive_indices": [1.733, 1.74, 1.757], "birefringence": 0.024, "reflectance_below_the_gap": 0.073, "electronic_polarisability_Å3_per_formula_unit": 15.8, "static_permittivity_tensor": [[19.5, 0, -0.5], [0, 16.2, 0], [-0.5, 0, 11.9]], "electronic_permittivity_tensor": [[3.01, 0, 0.02], [0, 3.03, 0], [0.02, 0, 3.08]], "born_charges_e": [{"site": "Ca1", "mean": 2.46, "tensor": [[2.38, 0.04, -0.01], [0.02, 2.34, -0.05], [0, -0.11, 2.66]]}, {"site": "Ca2", "mean": 2.43, "tensor": [[2.32, -0.04, 0.13], [-0.03, 2.6, 0.02], [0.11, 0.01, 2.37]]}, {"site": "Ca3", "mean": 2.48, "tensor": [[2.46, 0.06, -0.03], [0.06, 2.35, 0.07], [-0.05, 0.15, 2.63]]}, {"site": "Mg", "mean": 2.16, "tensor": [[2.2, 0.03, -0.01], [0.04, 2.17, -0.01], [0.03, 0.09, 2.12]]}, {"site": "Si1", "mean": 2.92, "tensor": [[2.76, 0.08, -0.02], [0.06, 2.89, 0.05], [-0.01, 0.02, 3.11]]}, {"site": "Si2", "mean": 2.93, "tensor": [[2.88, -0.11, 0.05], [-0.06, 2.89, -0.17], [0.06, -0.14, 3.01]]}, {"site": "O1", "mean": -1.93, "tensor": [[-2.14, 0.09, -0.29], [0.08, -1.72, 0], [-0.3, -0.02, -1.93]]}, {"site": "O2", "mean": -1.93, "tensor": [[-1.57, 0.1, 0.15], [0.13, -1.65, 0.2], [0.11, 0.15, -2.57]]}, {"site": "O3", "mean": -1.95, "tensor": [[-1.83, 0.23, 0.14], [0.25, -2.07, -0.23], [0.14, -0.24, -1.94]]}, {"site": "O4", "mean": -1.89, "tensor": [[-1.79, -0.27, 0.08], [-0.27, -2.23, -0.01], [0.08, -0.02, -1.66]]}, {"site": "O5", "mean": -1.94, "tensor": [[-1.99, -0.23, 0.16], [-0.23, -1.9, 0.22], [0.16, 0.22, -1.94]]}, {"site": "O6", "mean": -1.92, "tensor": [[-1.85, 0.3, -0.04], [0.33, -2.32, 0.02], [-0.05, 0.04, -1.59]]}, {"site": "O7", "mean": -1.91, "tensor": [[-1.57, -0.12, 0.08], [-0.13, -1.65, -0.25], [0.06, -0.19, -2.5]]}, {"site": "O8", "mean": -1.91, "tensor": [[-2.26, -0.08, -0.4], [-0.02, -1.72, 0.02], [-0.35, 0.01, -1.76]]}], "infrared_active_frequencies_cm-1": [72, 86, 88, 106, 106, 115, 116, 118, 134, 141, 144, 147, 160, 160, 164, 168, 182, 192, 192, 199, 199, 211, 217, 219, 226, 232, 239, 246, 258, 264, 267, 278, 278, 282, 289, 290, 291, 303, 311, 336, 342, 366, 367, 373, 386, 386, 396, 396, 406, 406, 409, 428, 434, 487, 505, 507, 510, 520, 524, 527, 534, 544, 545, 554, 585, 864, 865, 875, 877, 888, 888, 907, 910, 927, 939, 969, 975, 992, 997, 1018, 1024], "permittivity_that_each_adds": [0.07, 0.45, 0.29, 2.49, 0.35, 0.78, 0.17, 0.06, 0.2, 0.08, 1.74, 0.07, 0.24, 0.22, 0.25, 1.56, 0.02, 0.06, 0.02, 0.08, 0.03, 0.03, 0.07, 0.04, 0.07, 0.01, 0.01, 0.3, 0.18, 0.46, 0.05, 0.02, 0.06, 0.0, 0.01, 0.03, 0.09, 0.01, 0.01, 0.31, 0.3, 0.03, 0.25, 0.0, 0.07, 0.08, 0.09, 0.01, 0.08, 0.05, 0.08, 0.01, 0.02, 0.0, 0.06, 0.02, 0.03, 0.02, 0.06, 0.01, 0.02, 0.0, 0.0, 0.0, 0.0, 0.02, 0.02, 0.0, 0.0, 0.08, 0.05, 0.02, 0.0, 0.09, 0.09, 0.0, 0.05, 0.04, 0.0, 0.03, 0.01], "other_optical_frequencies_cm-1": [40, 71, 81, 83, 88, 107, 113, 114, 117, 118, 129, 138, 143, 150, 152, 154, 161, 162, 173, 175, 186, 188, 194, 209, 212, 213, 219, 226, 233, 250, 251, 255, 261, 263, 271, 282, 285, 303, 304, 307, 315, 327, 329, 330, 346, 350, 374, 376, 387, 399, 401, 419, 419, 420, 422, 449, 504, 508, 521, 521, 527, 533, 541, 541, 556, 566, 570, 576, 865, 865, 869, 875, 883, 885, 909, 914, 922, 924, 942, 955, 989, 1000, 1010, 1074], "highest_polar_longitudinal_frequency_cm-1": 1075}, "measured": ["The measured refractive index is 1.723, for visible light polarised along b (quoted by Fleischer et al., U.S. Geological Survey Bulletin 1627, 1984). In this crystal's measurements, a, b and c should be those of about 9.33, 5.29 and 13.25 Å. They haven't been renamed to suit the calculated cell, which may name its axes otherwise, as may the papers.", "An index that is measured with visible or near-infrared light lies above its long-wavelength limit, and the more so the nearer the light is to the gap.", "Measured: refractive index 1.712 (merwinite, at 589 nm).", "Measured: refractive index 1.711 (merwinite, at 589 nm).", "Measured: refractive index 1.7 (merwinite, at 589 nm).", "Measured: size of the birefringence 0.016 (merwinite).", "Measured: size of the birefringence 0.01 (merwinite, at 589 nm)."], "ground_state": {"method": "r²SCAN", "program": "dft", "energy_above_hull_meV_per_atom": 17, "magnetic_order": "none"}, "notes_on_the_results": {"notes": ["Of the 12.8 that the ions add to the mean permittivity, 2.49 comes from the vibration at 106 cm⁻¹ (kinetic energy 48% Ca and 47% O), 1.74 from that at 144 cm⁻¹ (56% Ca and 38% O) and 1.56 from that at 168 cm⁻¹ (49% Ca and 47% O). The lowest vibration that adds 0.1 or more is at 86 cm⁻¹ (55% Ca and 27% O), and adds 0.45. The polar vibrations' mean frequency, weighted by what each adds and taken over inverse squares, is 140 cm⁻¹.", "The lowest optical vibration's kinetic energy is 66% O and 29% Ca, and the highest one's 58% O and 41% Si.", "The structure's symmetry forbids piezoelectricity."]}, "run_times": {"this_property": ["r²SCAN DFPT Γ-point phonons, permittivity and Born charges with their ground state (56 atoms, 16 k-points, further k-points of its own for the field's response): 4.2 min on 16 vCPUs (Intel Xeon)."]}}